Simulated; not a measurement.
{"formula": "BiGaAl2S6", "space_group": "C2/c", "property": "effective masses", "method": {"name": "r²SCAN+rVV10 without spin–orbit coupling or phonons, as the bare bands' conductivity masses, averaged over each edge's carriers at 300 K", "program": "The DFT code and BoltzTraP2 26.3.1", "known_error": "Without spin–orbit coupling, masses in compounds of Tl, Pb, Bi, Po or At can be far off, and in our tests on two lead chalcogenides were about four times the measured ones or more."}, "notes": ["The layers lie in the bc plane.", "A carrier's mass is the harmonic mean over directions.", "The distance to the next band is the least at one k-point, among the states within 0.1 eV of the edge.", "Spin–orbit coupling on its heavy atoms can change the masses markedly.", "Coordinates of k are in the reciprocal axes of the conventional cell.", "The remaining notes are on the crystal's structure and ground state.", "Without spin–orbit coupling, the gap in r²SCAN+rVV10 of a compound of Pb, Bi or Po can be far wider than the real one, as it is in PbTe and Bi₂Te₃.", "With spin–orbit coupling a gap in r²SCAN+rVV10 is usually too narrow, so it needn't be nearer the real one than the gap without."], "caution": "Some of these results are doubtful; see the notes after them.", "values": {"electron_mass_mₑ": 0.77, "electron_masses_by_direction_mₑ": {"along c": 0.51, "along b": 0.6, "normal to the bc plane": 3.9}, "electron_mass_within_layers_mₑ": 0.55, "electron_density_of_states_mass_mₑ": 1.1, "effective_density_of_conduction_states_at_300_K_per_cm3": 2.8e+19, "conduction_bottom_at": "Γ", "distance_to_the_next_conduction_band_eV": 0.45, "hole_mass_mₑ": 2.4, "hole_masses_by_direction_mₑ": {"at 2° from [10−1]": 1.2, "at 25° from the normal to the ab plane": 4.0, "along b": 5.0}, "hole_mass_within_layers_mₑ": 2.7, "hole_density_of_states_mass_mₑ": 2.8, "effective_density_of_valence_states_at_300_K_per_cm3": 1.1e+20, "valence_top_at": "zone-boundary point k = (0, 1, 0)", "distance_to_the_next_valence_band_eV": 0.12}, "structure": {"cell": {"a": 12.534, "b": 12.477, "c": 6.73, "beta": 112.03}, "sites": [["Bi", "4e", 0, 0.0899, 0.25], ["Ga", "4e", 0, 0.8161, 0.25], ["Al", "8f", 0.0802, 0.4148, 0.1289], ["S", "8f", 0.1195, 0.43, 0.4915], ["S", "8f", 0.1253, 0.2528, 0.0636], ["S", "8f", 0.1287, 0.0685, 0.688]], "relaxed_in": "r²SCAN+rVV10", "starting_structure": "a calculated one from the Alexandria database"}, "ground_state": {"method": "r²SCAN+rVV10", "program": "dft", "energy_above_hull_meV_per_atom": 82, "magnetic_order": "none"}, "notes_on_the_results": {"notes": ["With spin–orbit coupling the conduction bottom is at a point near k = (0.38, 0, −0.02), so the electrons' masses may differ from these."]}, "run_times": {"this_property": ["r²SCAN+rVV10 single point with band energies, 5 runs (20 atoms, 24 k-points): from 10 s (bands at 39 k-points) to 35 s (bands at 320 k-points) on 16 vCPUs (AMD EPYC), summing to 2.0 min.", "BoltzTraP2, band interpolation and Boltzmann transport (20 atoms, 5 bands, 502 irreducible k-points): 4 s on 4 vCPUs (Intel Xeon).", "Together these used 33 vCPU-minutes."]}}